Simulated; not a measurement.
{"material": "H-WSTe (Te–W–S from the bottom) on MoSe₂, antiparallel", "series": ["One layer on MoSe₂, antiparallel, on a common lattice: the upper layer changes", "H-WSTe (Te–W–S from the bottom) on one layer, antiparallel, on a common lattice: the lower layer changes"], "method": "Plane-wave PAW DFT in VASP, with static nuclei and a dipole correction, for a free-standing stack. It's relaxed in r²SCAN+rVV10 at 380 eV and 12×12 k-points, and again in each of rev-vdW-DF2, optB86b-vdW and LDA, on that method's own lattice. The layers are strained to one lattice, at which their tensions cancel, so there is no moiré. HSE06-D3(BJ) gives single points on the r²SCAN+rVV10 structures, at 350 eV and 9×9 k-points. Levels are generalised Kohn–Sham ones, on the mesh and the lines of symmetry, or for HSE06 on its mesh and at the main method's edges and valleys. Spin–orbit coupling is left out unless it's named, and starts with spin were tried in r²SCAN+rVV10. Each layer's type of structure is assumed, and it may never have been made in that form. The whole upper layer is shifted along the cell's long diagonal, and at each shift only its mean place in the plane is held. Each stacking keeps its symmetry, which in the hollows is threefold. Barriers and stresses are read from a Fourier series through those energies and slopes. Real bilayers switch by moving their walls, so the barrier gives no coercive field. The FFT grids are set by hand, so that compared runs share them, and VASP warns wherever one is under its accurate size.", "definitions": "In the eclipsed stacking the facing anions lie over each other, and the hollow ones are a third and two thirds of the cell's long diagonal from it. A stacking's letters are its planes' sites from the bottom, with capitals for the anions and a space between layers. Two layers are parallel if the sites run the same way from the first plane of each to its second. The binding energy is against the layers alone on the same lattice, per area of one interface, and a spacing is between the facing planes of atoms. The potential's step is the electrostatic potential in the vacuum above less that below, and so is positive where the dipole points up. An electron's vacuum level is that much higher below than above. The polarisation is the dipole per area, which is ε₀ times the step. The moved electrons are those that cross the middle of a gap as the layers are put together.", "known_errors": ["Against measurements, r²SCAN+rVV10's mean absolute error, as a share of their mean, is 16% for the steps of BN's and four dichalcogenides' parallel stacks of 2 to 6 layers (chiefly Wang et al., arXiv:2108.07659, and Cao et al., arXiv:2407.20303; 14 values, mostly too low; 18% in changes between like cases, with 13 of 16 the right way; mark met); 2.8% for a BN bilayer's steps up to 1.7 GPa (arXiv:2609.30491; 5 values, mostly too high; 13% in changes between like cases, with 10 of 10 the right way; mark met); 6% for the splittings at K between the layers of WSe₂ (2 values; 36% in changes between like cases, with 1 of 1 the right way; mark met); 7% for bilayers' shear modes (10 values, mostly too low; 29% in changes between like cases, with 4 of 4 the right way; mark met); 6% for their breathing modes (7 values, mostly too low; 48% in changes between like cases, with 5 of 5 the right way; mark met); 51% for a shear wall's width in WS₂ (Weston et al., arXiv:1911.12664, who don't define it; 1 value, too high; mark missed); 0.3% for hexagonal layers' lattice constants, against their bulk crystals' (11 values, mostly too high; 2.2% in changes between like cases, with 53 of 53 the right way; mark met); 1.6% for the distances between layers' middles, against their bulk crystals' (13 values, mostly too high; 3.4% in changes between like cases, with 67 of 67 the right way; mark met). The marks are our own, and were set beforehand.", "Barriers and binding energies weren't checked against measurements. In an early sample of these bilayers, the bridge's energy differs from the RPA's by 6% (40 cases, and 30% at worst) in r²SCAN+rVV10, and by 77% (40 cases, mostly above, and 124% at worst) in HSE06-D3(BJ). Neither the RPA nor HSE06-D3(BJ) has its own spacings, on which that energy depends steeply.", "The LDA has no long-range dispersion. Its binding energies in an early sample of bilayers differ from r²SCAN+rVV10's by 34% (144 cases, mostly below, and 50% at worst).", "In an early sample, Quantum ESPRESSO differs from VASP by 7% (47 cases, mostly below, and at worst −9.9 against +1.9 mV) in the step, and 11% (56 cases, mostly below, and 18% at worst) in the bridge's energy. Each such percentage is the sum of the differences' sizes over the sum of the values'. A later case can differ by more than the sample's worst.", "A Janus layer's own step differs between the codes through Quantum ESPRESSO's potentials, which were made for PBE. In one MoSSe layer its step is 11% under VASP's with PseudoDojo's and 5% over with SG15's, while harder potentials move VASP's by under 2%.", "Band edges and gaps weren't checked against measurements. These methods' gaps, HSE06's included, are usually under a free layer's quasiparticle gap."], "layers_from_the_bottom": [{"layer": "MoSe₂", "structure": "trigonal prismatic (H)", "r²SCAN+rVV10": {"own_lattice_constant_A": 3.302, "strain_percent": 0.72, "size_of_its_own_step_V": 0.0}}, {"layer": "H-WSTe (Te–W–S from the bottom)", "structure": "trigonal prismatic (H)", "r²SCAN+rVV10": {"own_lattice_constant_A": 3.35, "strain_percent": -0.72, "size_of_its_own_step_V": 1.475}}], "symmetry": "The two hollow stackings aren't related by symmetry, so they can differ in energy, and their dipoles needn't be opposite.", "lattice_constant_A": {"r²SCAN+rVV10": 3.326, "rev-vdW-DF2": 3.32, "optB86b-vdW": 3.317, "LDA": 3.272}, "binding_energy_in_the_lower_hollow_meV_per_A2": {"r²SCAN+rVV10": 22.98, "LDA": 15.37}, "stackings": {"first hollow": {"sites": "AbA BaB", "spacing_A": {"r²SCAN+rVV10": 3.416, "rev-vdW-DF2": 3.299, "optB86b-vdW": 3.306, "LDA": 3.18}, "potential's_step_mV": {"r²SCAN+rVV10": -1321.4, "rev-vdW-DF2": -1231.7, "optB86b-vdW": -1240.4, "LDA": -1179.7, "HSE06-D3(BJ)": -1399.0}, "upward_force_left_on_the_upper_layer_eV_per_A_per_cell": {"HSE06-D3(BJ)": -0.191}, "electrons_moved_up_1e12_per_cm2": {"r²SCAN+rVV10": [-4.94]}, "shear_mode_of_rigid_layers_per_cm": {"r²SCAN+rVV10": 17.2, "optB86b-vdW": 18.7, "LDA": 21.7}, "breathing_mode_of_rigid_layers_per_cm": {"r²SCAN+rVV10": 27.6, "rev-vdW-DF2": 29.1, "optB86b-vdW": 28.7, "LDA": 30.6}, "gap_eV": {"r²SCAN+rVV10": 0.511, "rev-vdW-DF2": 0.643, "rev-vdW-DF2 with spin–orbit coupling": 0.577, "optB86b-vdW": 0.652, "LDA": 0.792, "HSE06": 0.83}, "valence_and_conduction_edges_against_the_vacuum_above_eV": {"r²SCAN+rVV10": [-5.944, -5.433], "rev-vdW-DF2": [-6.002, -5.359], "rev-vdW-DF2 with spin–orbit coupling": [-5.939, -5.362], "optB86b-vdW": [-5.96, -5.308], "LDA": [-6.027, -5.235], "HSE06": [-6.16, -5.329]}, "their_places": {"r²SCAN+rVV10": ["Γ, with 2% and 98% on the layers from the bottom", "K, with 100% and 0% on the layers from the bottom"], "rev-vdW-DF2 with spin–orbit coupling": ["0.06 of the way from Γ to K, with 3% and 97% on the layers from the bottom", "K, with 100% and 0% on the layers from the bottom"], "HSE06": ["Γ, with 2% and 98% on the layers from the bottom", "K, with 100% and 0% on the layers from the bottom"]}}, "second hollow": {"sites": "AbA CbC", "energy_over_the_first_hollow_meV_per_cell": {"r²SCAN+rVV10": 33.35, "LDA": 55.11, "HSE06-D3(BJ)": 63.0}, "spacing_A": {"r²SCAN+rVV10": 3.61, "rev-vdW-DF2": 3.513, "optB86b-vdW": 3.524, "LDA": 3.483}, "potential's_step_mV": {"r²SCAN+rVV10": -1306.8, "rev-vdW-DF2": -1214.0, "optB86b-vdW": -1224.6, "LDA": -1172.2, "HSE06-D3(BJ)": -1386.3}, "upward_force_left_on_the_upper_layer_eV_per_A_per_cell": {"HSE06-D3(BJ)": -0.161}, "electrons_moved_up_1e12_per_cm2": {"r²SCAN+rVV10": [-5.19]}, "shear_mode_of_rigid_layers_per_cm": {"r²SCAN+rVV10": 8.4, "optB86b-vdW": 8.4, "LDA": 6.8}, "breathing_mode_of_rigid_layers_per_cm": {"r²SCAN+rVV10": 24.4, "rev-vdW-DF2": 25.1, "optB86b-vdW": 24.8, "LDA": 22.9}, "gap_eV": {"r²SCAN+rVV10": 0.534, "rev-vdW-DF2": 0.671, "rev-vdW-DF2 with spin–orbit coupling": 0.602, "optB86b-vdW": 0.678, "LDA": 0.82, "HSE06": 0.854}, "valence_and_conduction_edges_against_the_vacuum_above_eV": {"r²SCAN+rVV10": [-5.955, -5.421], "rev-vdW-DF2": [-6.016, -5.345], "rev-vdW-DF2 with spin–orbit coupling": [-5.953, -5.351], "optB86b-vdW": [-5.975, -5.296], "LDA": [-6.052, -5.233], "HSE06": [-6.172, -5.319]}, "their_places": {"r²SCAN+rVV10": ["Γ, with 2% and 98% on the layers from the bottom", "K, with 100% and 0% on the layers from the bottom"], "rev-vdW-DF2 with spin–orbit coupling": ["0.06 of the way from Γ to K, with 2% and 98% on the layers from the bottom", "K, with 100% and 0% on the layers from the bottom"], "HSE06": ["Γ, with 2% and 98% on the layers from the bottom", "K, with 100% and 0% on the layers from the bottom"]}}, "bridge": {"sites": "midway between the hollows", "energy_over_the_first_hollow_meV_per_cell": {"r²SCAN+rVV10": 29.35, "LDA": 44.56, "HSE06-D3(BJ)": 57.72}, "spacing_A": {"r²SCAN+rVV10": 3.599, "LDA": 3.434}, "potential's_step_mV": {"r²SCAN+rVV10": -1326.0, "LDA": -1193.4, "HSE06-D3(BJ)": -1403.2}, "upward_force_left_on_the_upper_layer_eV_per_A_per_cell": {"HSE06-D3(BJ)": -0.164}}, "eclipsed": {"sites": "AbA AcA", "energy_over_the_first_hollow_meV_per_cell": {"r²SCAN+rVV10": 77.06, "LDA": 86.48, "HSE06-D3(BJ)": 155.34}, "spacing_A": {"r²SCAN+rVV10": 4.011, "rev-vdW-DF2": 3.916, "optB86b-vdW": 3.921, "LDA": 3.913}, "potential's_step_mV": {"r²SCAN+rVV10": -1379.0, "rev-vdW-DF2": -1299.8, "optB86b-vdW": -1309.0, "LDA": -1273.9, "HSE06-D3(BJ)": -1451.8}, "upward_force_left_on_the_upper_layer_eV_per_A_per_cell": {"HSE06-D3(BJ)": -0.133}}}, "sliding_between_the_hollows": {"change_in_the_step_from_the_first_to_the_second_mV": {"r²SCAN+rVV10": 14.7, "rev-vdW-DF2": 17.7, "optB86b-vdW": 15.9, "LDA": 7.5, "HSE06-D3(BJ)": 12.7}, "half_the_change_in_polarisation_pC_per_m": {"r²SCAN+rVV10": 0.065, "rev-vdW-DF2": 0.079, "optB86b-vdW": 0.07, "LDA": 0.033, "HSE06-D3(BJ)": 0.056}, "methods_agree_on_that_change's_sign": "yes", "methods_agree_on_the_lower_hollow": "yes", "barrier_from_the_lower_hollow_meV_per_cell": {"r²SCAN+rVV10": 34.73, "LDA": 55.54}, "barrier_from_the_lower_hollow_meV_per_A2": {"r²SCAN+rVV10": 3.625, "LDA": 5.99}, "barrier_from_the_higher_hollow_meV_per_cell": {"r²SCAN+rVV10": 1.38, "LDA": 0.42}, "largest_shear_stress_out_of_the_lower_hollow_MPa": {"r²SCAN+rVV10": 685.0, "LDA": 1097.0}}, "r²SCAN+rVV10_along_the_long_diagonal": {"shift_from_the_eclipsed_stacking_A": [0.0, 0.96, 1.92, 2.4, 2.88, 3.36, 3.84, 4.801], "energy_meV_per_cell": [77.06, 50.02, 0.0, 12.79, 29.35, 34.72, 33.35, 56.36], "spacing_A": [4.011, 3.772, 3.416, 3.491, 3.599, 3.625, 3.61, 3.819], "potential's_step_mV": [-1379.0, -1354.6, -1321.4, -1325.5, -1326.0, -1314.9, -1306.8, -1350.9]}, "r²SCAN+rVV10_structure_in_the_first_hollow": {"cell_A": [[2.8804, -1.663, 0.0], [2.8804, 1.663, 0.0], [0.0, 0.0, 24.0]], "fractional_positions": {"Se": "0.0000 0.0000 0.2892; 0.0000 0.0000 0.4270", "Mo": "0.3333 0.3333 0.3581", "Te": "0.3333 0.3333 0.5694", "W": "0.0000 0.0000 0.6489", "S": "0.3333 0.3333 0.7108"}}, "run_times": ["r²SCAN+rVV10 relaxation in VASP, 13 runs (3 to 6 atoms): 35 to 399 s each on 8 vCPUs (AMD EPYC, Intel Xeon).", "r²SCAN+rVV10 relaxation in VASP, 8 runs (3 to 6 atoms): 89 to 648 s each on 16 vCPUs (AMD EPYC, Intel Xeon).", "r²SCAN+rVV10 single point and bands in VASP, 2 runs (6 atoms): 139 to 236 s each on 16 vCPUs (AMD EPYC).", "r²SCAN+rVV10 single points in VASP, 2 runs (6 atoms): 419 to 720 s each on 8 vCPUs (AMD EPYC, Intel Xeon).", "rev-vdW-DF2 relaxation in VASP, 18 runs (3 to 6 atoms): 30 to 300 s each on 8 vCPUs (AMD EPYC, Intel Xeon).", "rev-vdW-DF2 single point and bands in VASP, 2 runs (6 atoms): 146 to 517 s each on 8 vCPUs (AMD EPYC).", "rev-vdW-DF2 single point and bands with spin–orbit coupling in VASP, 2 runs (6 atoms): 369 to 456 s each on 16 vCPUs (AMD EPYC).", "rev-vdW-DF2 single points in VASP, 2 runs (6 atoms): 227 to 431 s each on 8 vCPUs (AMD EPYC).", "optB86b-vdW relaxation in VASP, 18 runs (3 to 6 atoms): 21 to 270 s each on 8 vCPUs (AMD EPYC, Intel Xeon).", "optB86b-vdW single point and bands in VASP, 2 runs (6 atoms): 112 to 235 s each on 8 vCPUs (AMD EPYC).", "optB86b-vdW single points in VASP, 2 runs (6 atoms): 429 to 680 s each on 8 vCPUs (AMD EPYC, Intel Xeon).", "LDA relaxation in VASP, 18 runs (3 to 6 atoms): 11 to 285 s each on 8 vCPUs (AMD EPYC, Intel Xeon).", "LDA single point and bands in VASP, 2 runs (6 atoms): 69 to 109 s each on 8 vCPUs (AMD EPYC, Intel Xeon).", "LDA single points in VASP, 2 runs (6 atoms): 100 to 179 s each on 8 vCPUs (AMD EPYC, Intel Xeon).", "HSE06-D3(BJ) single point in VASP, 4 runs (6 atoms): 800 to 1,621 s each on 32 vCPUs (AMD EPYC, Intel Xeon).", "r²SCAN+rVV10 single points with spin in VASP, 2 runs (6 atoms): 602 to 635 s each on 8 vCPUs (AMD EPYC).", "r²SCAN+rVV10 single points of the layers, together and alone, in VASP, 2 runs (6 atoms): 138 to 354 s each on 8 vCPUs (AMD EPYC)."]}